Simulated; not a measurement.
{"formula": "Cs2SnP2Se6", "space_group": "P2_1/c", "property": "the band gap in LAK, TASK, mTASK or HLE17, semilocal stand-ins for a hybrid", "method": {"name": "a meta-GGA made for gaps, starting from the crystal as relaxed in r²SCAN+rVV10", "program": "VASP 6.6.1", "settings": {"functional": "HLE17"}, "run_in": "HLE17", "in_general": "Each meta-GGA is self-consistent on the ground state's structure and magnetic order, without spin–orbit coupling. Against measured gaps, our mean signed errors for s–p semiconductors and for insulators over 4.5 eV were: TASK +0.1 and −0.5 eV, mTASK +0.4 and +0.5, LAK −0.2 and −2.4, HLE17 −0.3 and −1.7, and r²SCAN −0.6 and −2.5. All were low for oxides with empty d shells, and TASK averaged −0.7 in oxides and fluorides. VASP gives the levels, and our own scripts find the band edges. Any check in GPAW calls Libxc through a wrapper of our own for LAK and HLE17, and makes some of its PAW files afresh.", "caveats": ["HLE17's authors scaled its exchange and correlation empirically, partly to match semiconductors' measured band gaps, and this crystal may have been among those used."]}, "structure": {"cell": {"a": 10.08, "b": 12.77, "c": 11.274, "beta": 94.26}, "sites": [["Cs", "4e", 0.1093, 0.1628, 0.1012], ["Cs", "4e", 0.3426, 0.6549, 0.8418], ["Sn", "4e", 0.2871, 0.0254, 0.7242], ["P", "4e", 0.0165, 0.0408, 0.4125], ["P", "4e", 0.4684, 0.5797, 0.4648], ["Se", "4e", -0.0038, 0.582, 0.7743], ["Se", "4e", 0.1532, 0.65, 0.1138], ["Se", "4e", 0.2073, 0.1163, 0.4279], ["Se", "4e", 0.2484, 0.564, 0.4421], ["Se", "4e", 0.4621, 0.1976, 0.91], ["Se", "4e", 0.4559, 0.0946, 0.2106]], "relaxed_in": "r²SCAN+rVV10", "starting_structure": "a measured one from the Crystallography Open Database"}, "values": {"band_gap_in_HLE17_in_eV": 2.11, "excess_of_the_least_direct_gap_over_the_band_gap_in_HLE17_in_eV": 0.04}, "notes_on_the_results": {"notes": ["Band gap in HLE17, by VASP, on the structure that r²SCAN+rVV10 gave: 2.11 eV, indirect, from a point near k = (0.32, 0, 0.14) to Γ. At their nearest, the two edges' k-points lie 0.22 Å⁻¹ apart. The least direct gap is 2.15 eV, at a point near k = (0.07, 0, 0.07). Here k is in the reciprocal axes of the conventional cell.", "Band gap in r²SCAN+rVV10 itself, by our DFT code in the ground state: 2.21 eV, direct, at Γ."]}, "run_times": {"this_calculation": ["VASP, HLE17 ground state and band-edge search (44 atoms, 8 k-points): 50 min on 16 vCPUs (AMD EPYC)."]}}